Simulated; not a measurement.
{"material": "RhPb₂ on 6H-SiC(000-1)", "family": "contacts to silicon carbide", "design": {"semiconductor": "6H-SiC", "face": "(000-1)", "contact": "RhPb2"}, "name": "RhPb₂ on 6H-SiC(000-1)", "semiconductor": "6H-SiC", "semiconductor_face": "(000-1)", "contact": "RhPb2", "contact_structure": "relaxed from COD 1524519", "contact_space_group": "I4/mcm", "spin": "none, so any magnetic order is left out", "terminating_element": null, "segregated_element": null, "method": "Periodic cells of alternating semiconductor and contact, each with two interfaces and its own orientation of the contact, which takes the strain. The learned potential PET-MAD chose each cell's endings and arrangement. Our DFT code then relaxed all but the semiconductor's middle in r²SCAN (PAW, 480 eV). A barrier joins r²SCAN's Fermi level to the bulk's HSE06 band edges through the electrostatic potential in that middle, with spin–orbit coupling in the valence edge. It is the named face's, and the interface energy is the mean of that face's and the opposite one's. The interface energy is against the bulk semiconductor and the strained contact, whose strain energy is the learned potential's, at the chemical potentials given, which are in the middle of any range that is left free, and against the pure element for any added atoms. That with no reservoir has each cell at the potentials that favour it least, of those that the two crystals allow. A relaxation has settled once its forces are under 0.12 eV/Å and the next step promises under 0.03 eV, or once they are under 0.35 eV/Å and two steps have gained under 0.03 eV.", "check_against_measurements": {"summary": "This method failed its comparison with measurements on such contacts. Against 8 published barriers of cleanly laid or reacted contacts on bare 6H-SiC, it was 0.39 eV off (root mean square), and 0.18 eV too high on average. Seven more, on oxygen-covered 3C-SiC, were 0.71 eV too low. Over all 15, the difference between two contacts was 0.51 eV off, which is worse than the 0.41 eV of predicting none, and had the right sign in only 12 of 23 pairs that differ by 0.2 eV or more. Most compounds, and interface energies, are unchecked. The calculated gaps are 0.11 to 0.14 eV under the measured ones in Hara's thesis (Kyoto University). So these values are this method's, and aren't known to be a real contact's.", "properties": {}}, "notes": ["on this polar face the barrier is rough, as the potential's slope in the semiconductor's middle is followed in a straight line to the face", "every interface is clean and at 0 K; the search lets the outer 3 to 4 Å of each crystal mix, which for a reactive metal can take up most or all of the contact, as that may be only 11 Å thick", "the search is short and can miss the lowest arrangement, and the barriers have no image lowering or band bending", "the k-mesh is shifted to leave out the zone's centre, so states at a band's very edge aren't sampled; a negative barrier means that the Fermi level lies in the band, and its size is rough", "VASP supplied the band edges' small steps from the k-mesh to the true extrema, and the spin–orbit shift", "the search could add or remove outer atoms, so the element that meets the contact needn't be the one that usually ends this face"], "electron_barrier_eV": 1.11, "hole_barrier_eV": 1.8, "hse06_band_gap_eV": 2.91, "interface_energy_J_per_m2": 1.06, "interface_energy_with_no_reservoir_J_per_m2": 1.53, "values_are": "means over the cells", "cells_without_a_result": 0, "barrier_standard_error_eV": 0.16, "barrier_standard_error_is": "from the 0.27 eV by which such a contact's cells usually scatter", "chemical_potentials_against_the_elements_eV": {"Si": -0.36, "C": -0.36, "Rh": -0.17, "Pb": -0.08}, "cells": [{"contact_face": "(112)", "contact_strains_percent": [-2.9, -4.7], "area_angstrom2": 49.2, "formula": "C47Pb22Rh15Si54", "electron_barrier_eV": 1.1, "hole_barrier_eV": 1.81, "interface_energy_J_per_m2": 0.94, "rough_electron_barrier_at_the_opposite_face_eV": 1.23, "k_mesh": [6, 4, 1], "largest_force_eV_per_angstrom": 0.041, "relaxation_settled": true, "thickest_mixed_layer_angstrom": 0.0, "contact_atoms": 37, "contact_atoms_over_3.6_angstrom_from_the_semiconductors": 25, "structure_from_the_learned_potential": {"lattice_angstrom": [[4.615, 2.664, 0.0], [-4.615, 7.993, 0.0], [3.432, -3.394, 38.766]], "species": ["Pb", "Pb", "Rh", "Rh", "Pb", "Pb", "Pb", "Pb", "Rh", "Rh", "Rh", "Si", "Si", "Si", "Si", "Si", "Si", "C", "C", "C", "C", "C", "Si", "Si", "Si", "Si", "Si", "Si", "C", "C", "C", "C", "C", "C", "Si", "Si", "Si", "Si", "Si", "Si", "C", "C", "C", "C", "C", "C", "Si", "Si", "Si", "Si", "Si", "Si", "C", "C", "C", "C", "C", "C", "Si", "Si", "Si", "Si", "Si", "Si", "C", "C", "C", "C", "C", "C", "Si", "Si", "Si", "Si", "Si", "Si", "C", "C", "C", "C", "C", "C", "Si", "Si", "Si", "Si", "Si", "Si", "C", "C", "C", "C", "C", "C", "Si", "Si", "Si", "Si", "Si", "Si", "C", "C", "C", "C", "C", "C", "Si", "Si", "Si", "Si", "Si", "Si", "Rh", "Rh", "Rh", "Rh", "Pb", "Pb", "Pb", "Pb", "Rh", "Rh", "Pb", "Pb", "Pb", "Pb", "Rh", "Pb", "Rh", "Pb", "Pb", "Pb", "Rh", "Pb", "Rh", "Pb", "Pb", "Pb"], "cartesian_positions_angstrom": [[1.021, 4.193, -15.74], [-0.523, 6.858, -15.678], [-3.22, 6.202, -15.572], [-0.88, 2.165, -15.56], [-0.857, 10.179, -14.448], [2.118, 6.458, -13.491], [0.49, 2.388, -13.092], [-2.274, 7.074, -12.984], [-0.179, 5.109, -12.398], [2.898, 3.469, -12.069], [-0.146, 8.806, -11.856], [-0.107, 6.793, -10.705], [2.875, 1.701, -10.522], [1.385, 4.43, -10.46], [-1.527, 4.443, -10.432], [-0.122, 1.687, -10.331], [-3.426, 6.869, -10.059], [1.495, 6.21, -9.822], [-3.192, 8.773, -9.782], [2.974, 3.448, -9.742], [-0.07, 3.47, -9.735], [-1.645, 6.186, -9.735], [1.528, 6.224, -7.907], [1.53, 0.891, -7.874], [-1.524, 6.218, -7.873], [0.09, 8.937, -7.886], [-0.023, 3.532, -7.856], [3.039, 3.535, -7.855], [-1.507, 8.019, -7.302], [0.008, 5.324, -7.267], [3.049, 5.316, -7.258], [1.521, 2.653, -7.238], [-0.006, 0.029, -7.223], [-3.049, 5.317, -7.224], [-3.071, 5.326, -5.342], [-1.522, 8.004, -5.371], [-1.548, 2.662, -5.354], [0.003, 5.33, -5.361], [-0.0, 0.005, -5.337], [1.534, 2.659, -5.344], [0.006, 8.885, -4.719], [1.546, 0.884, -4.722], [1.537, 6.214, -4.716], [-1.533, 6.225, -4.73], [3.071, 3.553, -4.716], [-0.005, 3.552, -4.725], [0.0, 8.882, -2.831], [1.538, 0.888, -2.831], [1.538, 6.217, -2.831], [-1.538, 6.217, -2.831], [3.077, 3.553, -2.831], [0.0, 3.553, -2.831], [-1.538, 9.77, -2.204], [0.0, 1.776, -2.204], [0.0, 7.105, -2.204], [-3.077, 7.105, -2.204], [1.538, 4.441, -2.204], [-1.538, 4.441, -2.204], [-1.538, 9.77, -0.317], [0.0, 1.776, -0.317], [0.0, 7.105, -0.317], [-3.077, 7.105, -0.317], [1.538, 4.441, -0.317], [-1.538, 4.441, -0.317], [-3.077, 5.329, 0.307], [-1.538, 7.993, 0.307], [-1.538, 2.664, 0.307], [0.0, 5.329, 0.307], [0.0, 0.0, 0.307], [1.538, 2.664, 0.307], [-3.077, 5.329, 2.2], [-1.538, 7.993, 2.2], [-1.538, 2.664, 2.2], [0.0, 5.329, 2.2], [0.0, 0.0, 2.2], [1.538, 2.664, 2.2], [-1.538, 9.77, 2.831], [0.0, 1.776, 2.831], [0.0, 7.105, 2.831], [-3.077, 7.105, 2.831], [1.538, 4.441, 2.831], [-1.538, 4.441, 2.831], [-1.54, 9.767, 4.707], [0.002, 1.776, 4.715], [-0.001, 7.1, 4.716], [-3.075, 7.104, 4.715], [1.535, 4.44, 4.717], [-1.537, 4.439, 4.727], [0.0, 8.877, 5.328], [1.539, 0.887, 5.346], [1.538, 6.214, 5.362], [-1.538, 6.217, 5.365], [3.074, 3.552, 5.329], [0.001, 3.55, 5.365], [3.074, 3.542, 7.202], [-0.008, 8.88, 7.201], [1.54, 0.886, 7.236], [1.54, 6.214, 7.255], [-1.543, 6.228, 7.262], [0.01, 3.539, 7.262], [4.609, 2.658, 7.813], [-3.09, 5.336, 7.866], [3.08, 5.309, 7.868], [-1.536, 8.01, 7.868], [1.557, 2.654, 7.868], [-0.004, 5.324, 7.88], [-0.227, 10.52, 9.674], [1.395, 8.078, 9.747], [3.082, 5.165, 9.75], [0.002, 5.33, 9.754], [-1.415, 8.234, 9.755], [1.813, 2.647, 9.755], [-1.579, 6.325, 11.088], [0.083, 3.464, 11.089], [1.587, 6.247, 11.137], [-3.33, 8.73, 11.153], [3.262, 3.922, 12.586], [0.413, 8.844, 12.587], [-1.439, 4.488, 13.474], [-2.899, 8.974, 14.042], [-2.807, 6.317, 15.301], [-0.543, 2.387, 15.308], [-0.15, 7.043, 15.32], [1.414, 4.326, 15.323], [-0.611, 10.296, 16.041], [-1.777, 4.294, 17.02], [0.466, 8.26, 17.933], [0.865, 2.241, 17.874], [2.784, 4.25, 17.939], [-2.232, 7.602, 17.873], [0.424, 5.56, 18.804], [-0.734, 10.222, 19.635], [1.514, 3.534, 20.509], [-2.684, 5.52, 20.555], [-0.784, 7.519, 20.502], [-1.168, 2.877, 20.558], [-3.161, 8.826, 21.508], [0.342, 5.512, 22.363]]}, "structure_relaxed_in_r2scan": {"lattice_angstrom": [[4.615, 2.664, 0.0], [-4.615, 7.993, 0.0], [3.353, -3.4, 38.731]], "species": ["Pb", "Pb", "Rh", "Rh", "Pb", "Pb", "Pb", "Pb", "Rh", "Rh", "Rh", "Si", "Si", "Si", "Si", "Si", "Si", "C", "C", "C", "C", "C", "Si", "Si", "Si", "Si", "Si", "Si", "C", "C", "C", "C", "C", "C", "Si", "Si", "Si", "Si", "Si", "Si", "C", "C", "C", "C", "C", "C", "Si", "Si", "Si", "Si", "Si", "Si", "C", "C", "C", "C", "C", "C", "Si", "Si", "Si", "Si", "Si", "Si", "C", "C", "C", "C", "C", "C", "Si", "Si", "Si", "Si", "Si", "Si", "C", "C", "C", "C", "C", "C", "Si", "Si", "Si", "Si", "Si", "Si", "C", "C", "C", "C", "C", "C", "Si", "Si", "Si", "Si", "Si", "Si", "C", "C", "C", "C", "C", "C", "Si", "Si", "Si", "Si", "Si", "Si", "Rh", "Rh", "Rh", "Rh", "Pb", "Pb", "Pb", "Pb", "Rh", "Rh", "Pb", "Pb", "Pb", "Pb", "Rh", "Pb", "Rh", "Pb", "Pb", "Pb", "Rh", "Pb", "Rh", "Pb", "Pb", "Pb"], "cartesian_positions_angstrom": [[1.134, 4.203, -15.727], [-0.442, 6.877, -15.626], [-3.137, 6.262, -15.65], [-0.741, 2.189, -15.632], [-0.826, 10.206, -14.489], [2.114, 6.431, -13.465], [0.468, 2.376, -13.071], [-2.326, 7.095, -13.002], [-0.238, 5.122, -12.436], [2.861, 3.494, -12.024], [-0.177, 8.781, -11.875], [-0.14, 6.768, -10.722], [2.841, 1.674, -10.555], [1.353, 4.423, -10.469], [-1.542, 4.431, -10.446], [-0.134, 1.683, -10.324], [-3.438, 6.853, -10.069], [1.474, 6.206, -9.821], [-3.214, 8.756, -9.775], [2.961, 3.415, -9.747], [-0.087, 3.46, -9.73], [-1.664, 6.173, -9.724], [1.524, 6.223, -7.906], [1.523, 0.89, -7.874], [-1.532, 6.211, -7.87], [0.091, 8.931, -7.88], [-0.026, 3.528, -7.857], [3.034, 3.533, -7.86], [-1.51, 8.016, -7.304], [0.003, 5.32, -7.26], [3.046, 5.315, -7.254], [1.518, 2.652, -7.234], [-0.013, 0.028, -7.219], [-3.052, 5.314, -7.21], [-3.071, 5.324, -5.339], [-1.526, 8.004, -5.372], [-1.552, 2.661, -5.354], [0.001, 5.328, -5.358], [-0.004, 0.006, -5.34], [1.532, 2.659, -5.344], [0.003, 8.884, -4.718], [1.543, 0.885, -4.721], [1.534, 6.214, -4.712], [-1.533, 6.225, -4.726], [3.069, 3.552, -4.713], [-0.008, 3.55, -4.724], [0.0, 8.882, -2.831], [1.538, 0.888, -2.831], [1.538, 6.217, -2.831], [-1.538, 6.217, -2.831], [3.077, 3.553, -2.831], [0.0, 3.553, -2.831], [-1.538, 9.77, -2.204], [0.0, 1.776, -2.204], [0.0, 7.105, -2.204], [-3.077, 7.105, -2.204], [1.538, 4.441, -2.204], [-1.538, 4.441, -2.204], [-1.538, 9.77, -0.317], [0.0, 1.776, -0.317], [0.0, 7.105, -0.317], [-3.077, 7.105, -0.317], [1.538, 4.441, -0.317], [-1.538, 4.441, -0.317], [-3.077, 5.329, 0.307], [-1.538, 7.993, 0.307], [-1.538, 2.664, 0.307], [0.0, 5.329, 0.307], [0.0, 0.0, 0.307], [1.538, 2.664, 0.307], [-3.077, 5.329, 2.2], [-1.538, 7.993, 2.2], [-1.538, 2.664, 2.2], [0.0, 5.329, 2.2], [0.0, 0.0, 2.2], [1.538, 2.664, 2.2], [-1.538, 9.77, 2.831], [0.0, 1.776, 2.831], [0.0, 7.105, 2.831], [-3.077, 7.105, 2.831], [1.538, 4.441, 2.831], [-1.538, 4.441, 2.831], [-1.54, 9.768, 4.711], [0.002, 1.779, 4.716], [0.0, 7.101, 4.719], [-3.074, 7.105, 4.716], [1.536, 4.443, 4.719], [-1.537, 4.441, 4.73], [0.002, 8.877, 5.327], [1.538, 0.887, 5.342], [1.538, 6.216, 5.368], [-1.537, 6.219, 5.362], [3.074, 3.556, 5.327], [0.003, 3.553, 5.362], [3.074, 3.542, 7.201], [-0.01, 8.883, 7.2], [1.535, 0.886, 7.234], [1.536, 6.215, 7.266], [-1.54, 6.233, 7.26], [0.014, 3.543, 7.26], [4.601, 2.656, 7.808], [-3.086, 5.345, 7.866], [3.088, 5.313, 7.867], [-1.537, 8.013, 7.859], [1.557, 2.654, 7.858], [-0.01, 5.323, 7.886], [-0.279, 10.497, 9.667], [1.491, 8.048, 9.748], [3.114, 5.267, 9.749], [-0.014, 5.326, 9.767], [-1.474, 8.25, 9.754], [1.793, 2.584, 9.752], [-1.57, 6.387, 11.095], [0.147, 3.451, 11.096], [1.56, 6.221, 11.114], [-3.397, 8.693, 11.138], [3.205, 3.947, 12.559], [0.41, 8.793, 12.566], [-1.447, 4.483, 13.46], [-2.893, 8.974, 14.015], [-2.812, 6.327, 15.308], [-0.533, 2.377, 15.312], [-0.146, 7.059, 15.306], [1.432, 4.324, 15.314], [-0.61, 10.296, 16.018], [-1.793, 4.284, 16.991], [0.509, 8.265, 17.949], [0.886, 2.27, 17.846], [2.81, 4.292, 17.965], [-2.198, 7.61, 17.837], [0.431, 5.567, 18.771], [-0.73, 10.218, 19.61], [1.514, 3.498, 20.43], [-2.683, 5.528, 20.523], [-0.782, 7.534, 20.449], [-1.178, 2.859, 20.552], [-3.129, 8.852, 21.491], [0.343, 5.516, 22.298]]}}, {"contact_face": "(101)", "contact_strains_percent": [0.6, -5.0], "area_angstrom2": 57.4, "formula": "C63Pb26Rh17Si70", "electron_barrier_eV": 1.13, "hole_barrier_eV": 1.78, "interface_energy_J_per_m2": 1.18, "rough_electron_barrier_at_the_opposite_face_eV": 1.05, "k_mesh": [6, 4, 1], "largest_force_eV_per_angstrom": 0.045, "relaxation_settled": true, "thickest_mixed_layer_angstrom": 0.0, "contact_atoms": 43, "contact_atoms_over_3.6_angstrom_from_the_semiconductors": 29, "structure_from_the_learned_potential": {"lattice_angstrom": [[4.615, 2.664, 0.0], [-7.692, 7.993, 0.0], [2.372, -0.097, 41.284]], "species": ["Pb", "Pb", "Rh", "Rh", "Pb", "Pb", "Pb", "Rh", "Pb", "Pb", "Pb", "Rh", "Rh", "Si", "Si", "Si", "Si", "Si", "Si", "Si", "C", "C", "C", "C", "C", "C", "C", "Si", "Si", "Si", "Si", "Si", "Si", "Si", "C", "C", "C", "C", "C", "C", "C", "Si", "Si", "Si", "Si", "Si", "Si", "Si", "C", "C", "C", "C", "C", "C", "C", "Si", "Si", "Si", "Si", "Si", "Si", "Si", "C", "C", "C", "C", "C", "C", "C", "Si", "Si", "Si", "Si", "Si", "Si", "Si", "C", "C", "C", "C", "C", "C", "C", "Si", "Si", "Si", "Si", "Si", "Si", "Si", "C", "C", "C", "C", "C", "C", "C", "Si", "Si", "Si", "Si", "Si", "Si", "Si", "C", "C", "C", "C", "C", "C", "C", "Si", "Si", "Si", "Si", "Si", "Si", "Si", "C", "C", "C", "C", "C", "C", "C", "Si", "Si", "Si", "Si", "Si", "Si", "Si", "C", "C", "C", "C", "C", "C", "C", "Si", "Si", "Si", "Si", "Si", "Si", "Si", "Rh", "Rh", "Rh", "Rh", "Pb", "Pb", "Pb", "Pb", "Pb", "Rh", "Rh", "Pb", "Pb", "Pb", "Rh", "Rh", "Pb", "Pb", "Pb", "Pb", "Rh", "Rh", "Pb", "Pb", "Pb", "Pb", "Rh", "Rh", "Pb", "Pb"], "cartesian_positions_angstrom": [[-5.562, 8.391, -15.826], [0.567, 5.698, -15.774], [0.77, 2.824, -15.586], [-0.853, 8.313, -15.263], [-2.75, 6.306, -14.938], [3.298, 3.77, -14.921], [-2.726, 9.211, -13.183], [1.209, 4.676, -13.131], [-1.429, 3.975, -13.038], [1.32, 1.797, -12.976], [0.0, 7.205, -12.887], [-4.666, 7.334, -12.489], [3.445, 3.394, -12.066], [1.506, 4.473, -10.593], [-3.211, 7.128, -10.481], [-6.034, 7.12, -10.434], [-1.568, 4.433, -10.38], [-4.554, 9.779, -10.345], [0.018, 1.761, -10.302], [-0.04, 7.116, -10.25], [-1.611, 6.224, -9.818], [0.006, 3.561, -9.812], [-3.02, 8.894, -9.795], [-3.103, 3.541, -9.779], [3.042, 3.586, -9.766], [-6.108, 8.893, -9.757], [-4.617, 6.194, -9.646], [0.006, 3.559, -7.898], [-3.057, 8.884, -7.886], [-1.568, 6.218, -7.882], [-3.08, 3.54, -7.875], [3.07, 3.558, -7.878], [-6.138, 8.886, -7.859], [-4.614, 6.216, -7.802], [-0.014, 5.33, -7.274], [-7.688, 7.999, -7.266], [-1.533, 2.666, -7.266], [1.538, 2.673, -7.257], [-4.6, 8.006, -7.24], [-1.546, 7.985, -7.233], [-3.075, 5.313, -7.235], [-4.609, 8.001, -5.344], [-3.071, 5.322, -5.341], [-1.543, 7.991, -5.34], [-1.535, 2.665, -5.358], [-0.004, 5.33, -5.36], [0.002, 0.004, -5.357], [1.538, 2.67, -5.354], [1.539, 0.892, -4.725], [-4.613, 6.217, -4.723], [-3.075, 8.888, -4.718], [-3.077, 3.545, -4.725], [-1.537, 6.215, -4.717], [3.078, 3.554, -4.726], [-0.001, 3.555, -4.727], [1.538, 0.888, -2.831], [-4.615, 6.217, -2.831], [-3.077, 8.882, -2.831], [-3.077, 3.553, -2.831], [-1.538, 6.217, -2.831], [3.077, 3.553, -2.831], [0.0, 3.553, -2.831], [0.0, 1.776, -2.204], [-6.153, 7.105, -2.204], [-4.615, 9.77, -2.204], [0.0, 7.105, -2.204], [-3.077, 7.105, -2.204], [1.538, 4.441, -2.204], [-1.538, 4.441, -2.204], [0.0, 1.776, -0.317], [-6.153, 7.105, -0.317], [-4.615, 9.77, -0.317], [0.0, 7.105, -0.317], [-3.077, 7.105, -0.317], [1.538, 4.441, -0.317], [-1.538, 4.441, -0.317], [-4.615, 7.993, 0.307], [-3.077, 5.329, 0.307], [-1.538, 7.993, 0.307], [-1.538, 2.664, 0.307], [0.0, 5.329, 0.307], [0.0, 0.0, 0.307], [1.538, 2.664, 0.307], [-4.615, 7.993, 2.2], [-3.077, 5.329, 2.2], [-1.538, 7.993, 2.2], [-1.538, 2.664, 2.2], [0.0, 5.329, 2.2], [0.0, 0.0, 2.2], [1.538, 2.664, 2.2], [0.0, 1.776, 2.831], [-6.153, 7.105, 2.831], [-4.615, 9.77, 2.831], [0.0, 7.105, 2.831], [-3.077, 7.105, 2.831], [1.538, 4.441, 2.831], [-1.538, 4.441, 2.831], [-0.001, 1.775, 4.722], [-6.152, 7.106, 4.718], [-4.616, 9.77, 4.718], [-0.002, 7.102, 4.718], [-3.076, 7.104, 4.716], [1.536, 4.44, 4.72], [-1.54, 4.436, 4.72], [1.539, 0.889, 5.351], [-4.612, 6.216, 5.343], [-3.076, 8.881, 5.34], [-3.081, 3.551, 5.351], [-1.54, 6.211, 5.346], [3.074, 3.55, 5.35], [0.001, 3.551, 5.352], [-3.075, 8.881, 7.222], [-4.609, 6.214, 7.227], [-1.542, 6.204, 7.232], [3.073, 3.55, 7.24], [-0.001, 3.552, 7.242], [-3.09, 3.55, 7.242], [1.544, 0.891, 7.242], [-1.534, 7.986, 7.827], [-1.543, 2.666, 7.85], [0.004, 0.0, 7.856], [-3.08, 5.323, 7.874], [-4.606, 7.99, 7.863], [-0.012, 5.322, 7.885], [1.534, 2.664, 7.894], [-1.534, 7.982, 9.7], [-1.55, 2.674, 9.73], [-7.671, 7.996, 9.745], [-4.591, 7.98, 9.758], [-3.087, 5.313, 9.78], [-0.028, 5.329, 9.795], [1.537, 2.665, 9.807], [3.099, 3.572, 10.363], [-3.038, 8.882, 10.348], [-4.629, 6.194, 10.378], [-3.095, 3.531, 10.383], [-1.573, 6.235, 10.403], [-6.125, 8.864, 10.396], [-0.026, 3.551, 10.436], [3.126, 3.816, 12.219], [-4.873, 6.112, 12.257], [-2.737, 8.92, 12.208], [-2.956, 3.311, 12.266], [-5.991, 8.613, 12.264], [-1.721, 6.505, 12.292], [-0.289, 3.513, 12.332], [-4.417, 9.827, 13.504], [-3.201, 5.262, 13.654], [-0.184, 5.433, 13.672], [0.237, 1.638, 13.697], [1.768, 3.766, 14.829], [-3.965, 7.559, 14.956], [-1.459, 3.946, 15.708], [-2.423, 10.23, 15.591], [-0.22, 7.157, 16.153], [-0.98, 1.453, 16.826], [-2.664, 6.146, 16.816], [1.712, 2.005, 17.454], [1.513, 5.057, 18.525], [-4.605, 7.274, 18.482], [-2.013, 8.101, 19.107], [-0.325, 2.84, 19.257], [-1.696, 5.31, 19.256], [4.388, 2.631, 19.264], [-4.41, 4.794, 20.88], [1.754, 2.147, 20.935], [-5.882, 7.252, 21.257], [0.245, 4.654, 21.384], [-3.214, 7.957, 21.627], [-1.704, 2.672, 21.707], [-1.743, 5.676, 23.225], [-0.188, 0.312, 23.147], [-5.194, 9.0, 23.459], [0.921, 6.418, 23.658], [-5.152, 6.204, 23.984], [0.973, 3.535, 23.977]]}, "structure_relaxed_in_r2scan": {"lattice_angstrom": [[4.615, 2.664, 0.0], [-7.692, 7.993, 0.0], [2.402, -0.226, 41.177]], "species": ["Pb", "Pb", "Rh", "Rh", "Pb", "Pb", "Pb", "Rh", "Pb", "Pb", "Pb", "Rh", "Rh", "Si", "Si", "Si", "Si", "Si", "Si", "Si", "C", "C", "C", "C", "C", "C", "C", "Si", "Si", "Si", "Si", "Si", "Si", "Si", "C", "C", "C", "C", "C", "C", "C", "Si", "Si", "Si", "Si", "Si", "Si", "Si", "C", "C", "C", "C", "C", "C", "C", "Si", "Si", "Si", "Si", "Si", "Si", "Si", "C", "C", "C", "C", "C", "C", "C", "Si", "Si", "Si", "Si", "Si", "Si", "Si", "C", "C", "C", "C", "C", "C", "C", "Si", "Si", "Si", "Si", "Si", "Si", "Si", "C", "C", "C", "C", "C", "C", "C", "Si", "Si", "Si", "Si", "Si", "Si", "Si", "C", "C", "C", "C", "C", "C", "C", "Si", "Si", "Si", "Si", "Si", "Si", "Si", "C", "C", "C", "C", "C", "C", "C", "Si", "Si", "Si", "Si", "Si", "Si", "Si", "C", "C", "C", "C", "C", "C", "C", "Si", "Si", "Si", "Si", "Si", "Si", "Si", "Rh", "Rh", "Rh", "Rh", "Pb", "Pb", "Pb", "Pb", "Pb", "Rh", "Rh", "Pb", "Pb", "Pb", "Rh", "Rh", "Pb", "Pb", "Pb", "Pb", "Rh", "Rh", "Pb", "Pb", "Pb", "Pb", "Rh", "Rh", "Pb", "Pb"], "cartesian_positions_angstrom": [[-5.571, 8.473, -15.774], [0.546, 5.758, -15.751], [0.668, 2.906, -15.57], [-0.887, 8.392, -15.266], [-2.749, 6.338, -14.905], [3.282, 3.747, -14.92], [-2.693, 9.21, -13.167], [1.205, 4.68, -13.118], [-1.412, 3.943, -13.081], [1.276, 1.834, -12.962], [0.045, 7.247, -12.892], [-4.606, 7.332, -12.509], [3.43, 3.346, -12.015], [1.502, 4.465, -10.591], [-3.216, 7.128, -10.486], [-6.043, 7.11, -10.434], [-1.558, 4.431, -10.396], [-4.565, 9.752, -10.328], [0.024, 1.762, -10.305], [-0.036, 7.115, -10.251], [-1.607, 6.221, -9.823], [0.008, 3.556, -9.802], [-3.025, 8.884, -9.775], [-3.096, 3.537, -9.791], [3.041, 3.576, -9.77], [-6.118, 8.879, -9.742], [-4.619, 6.19, -9.643], [0.01, 3.555, -7.899], [-3.056, 8.877, -7.877], [-1.568, 6.214, -7.89], [-3.077, 3.538, -7.888], [3.072, 3.553, -7.88], [-6.14, 8.877, -7.853], [-4.615, 6.206, -7.806], [-0.011, 5.329, -7.272], [-7.691, 7.993, -7.256], [-1.532, 2.662, -7.265], [1.541, 2.666, -7.249], [-4.602, 7.996, -7.23], [-1.545, 7.979, -7.224], [-3.073, 5.309, -7.232], [-4.61, 7.996, -5.342], [-3.071, 5.32, -5.344], [-1.544, 7.986, -5.34], [-1.536, 2.664, -5.361], [-0.003, 5.328, -5.363], [-0.0, -0.001, -5.354], [1.539, 2.666, -5.353], [1.538, 0.889, -4.721], [-4.614, 6.214, -4.719], [-3.075, 8.884, -4.713], [-3.077, 3.546, -4.724], [-1.537, 6.212, -4.715], [3.078, 3.554, -4.724], [-0.001, 3.554, -4.726], [1.538, 0.888, -2.831], [-4.615, 6.217, -2.831], [-3.077, 8.882, -2.831], [-3.077, 3.553, -2.831], [-1.538, 6.217, -2.831], [3.077, 3.553, -2.831], [0.0, 3.553, -2.831], [0.0, 1.776, -2.204], [-6.153, 7.105, -2.204], [-4.615, 9.77, -2.204], [0.0, 7.105, -2.204], [-3.077, 7.105, -2.204], [1.538, 4.441, -2.204], [-1.538, 4.441, -2.204], [0.0, 1.776, -0.317], [-6.153, 7.105, -0.317], [-4.615, 9.77, -0.317], [0.0, 7.105, -0.317], [-3.077, 7.105, -0.317], [1.538, 4.441, -0.317], [-1.538, 4.441, -0.317], [-4.615, 7.993, 0.307], [-3.077, 5.329, 0.307], [-1.538, 7.993, 0.307], [-1.538, 2.664, 0.307], [0.0, 5.329, 0.307], [0.0, 0.0, 0.307], [1.538, 2.664, 0.307], [-4.615, 7.993, 2.2], [-3.077, 5.329, 2.2], [-1.538, 7.993, 2.2], [-1.538, 2.664, 2.2], [0.0, 5.329, 2.2], [0.0, 0.0, 2.2], [1.538, 2.664, 2.2], [0.0, 1.776, 2.831], [-6.153, 7.105, 2.831], [-4.615, 9.77, 2.831], [0.0, 7.105, 2.831], [-3.077, 7.105, 2.831], [1.538, 4.441, 2.831], [-1.538, 4.441, 2.831], [-0.004, 1.778, 4.723], [-6.155, 7.11, 4.72], [-4.619, 9.772, 4.718], [-0.004, 7.106, 4.718], [-3.078, 7.107, 4.716], [1.535, 4.442, 4.72], [-1.542, 4.44, 4.72], [1.536, 0.894, 5.354], [-4.615, 6.22, 5.342], [-3.081, 8.886, 5.342], [-3.084, 3.554, 5.349], [-1.543, 6.215, 5.343], [3.07, 3.552, 5.351], [-0.001, 3.554, 5.351], [-3.081, 8.888, 7.226], [-4.614, 6.22, 7.226], [-1.548, 6.211, 7.229], [3.067, 3.555, 7.241], [-0.005, 3.558, 7.241], [-3.093, 3.556, 7.239], [1.536, 0.897, 7.246], [-1.541, 7.995, 7.823], [-1.546, 2.672, 7.843], [-0.003, 0.008, 7.86], [-3.087, 5.33, 7.871], [-4.614, 7.996, 7.865], [-0.018, 5.329, 7.876], [1.53, 2.671, 7.898], [-1.546, 7.993, 9.691], [-1.558, 2.678, 9.719], [-7.686, 8.006, 9.752], [-4.606, 7.992, 9.76], [-3.097, 5.32, 9.78], [-0.033, 5.337, 9.784], [1.527, 2.677, 9.818], [3.091, 3.585, 10.375], [-3.05, 8.89, 10.345], [-4.642, 6.204, 10.377], [-3.101, 3.535, 10.37], [-1.577, 6.248, 10.387], [-6.139, 8.871, 10.407], [-0.042, 3.561, 10.429], [3.13, 3.836, 12.239], [-4.87, 6.106, 12.262], [-2.753, 8.931, 12.205], [-2.96, 3.309, 12.251], [-6.003, 8.693, 12.288], [-1.71, 6.496, 12.272], [-0.331, 3.517, 12.326], [-4.406, 9.852, 13.523], [-3.151, 5.265, 13.605], [-0.178, 5.436, 13.643], [0.221, 1.671, 13.733], [1.709, 3.777, 14.858], [-3.98, 7.518, 14.93], [-1.497, 3.948, 15.662], [-2.405, 10.196, 15.611], [-0.262, 7.209, 16.627], [-0.905, 1.49, 16.702], [-2.66, 6.103, 16.795], [1.738, 2.025, 17.416], [1.576, 5.012, 18.5], [-4.53, 7.352, 18.507], [-1.889, 8.102, 18.96], [-0.291, 2.809, 19.227], [-1.651, 5.274, 19.255], [4.43, 2.624, 19.211], [-4.374, 4.777, 20.837], [1.79, 2.13, 20.885], [-5.864, 7.24, 21.176], [0.251, 4.652, 21.346], [-3.171, 7.939, 21.58], [-1.675, 2.633, 21.663], [-1.727, 5.647, 23.168], [-0.164, 0.259, 23.094], [-5.158, 8.931, 23.372], [0.956, 6.352, 23.574], [-5.124, 6.155, 23.928], [0.983, 3.485, 23.9]]}}, {"contact_face": "(211)", "contact_strains_percent": [6.4, -6.9], "area_angstrom2": 49.2, "formula": "C54Pb16Rh12Si60", "electron_barrier_eV": 1.1, "hole_barrier_eV": 1.81, "interface_energy_J_per_m2": 1.08, "rough_electron_barrier_at_the_opposite_face_eV": 0.73, "k_mesh": [6, 4, 1], "largest_force_eV_per_angstrom": 0.102, "relaxation_settled": true, "thickest_mixed_layer_angstrom": 0.0, "contact_atoms": 28, "contact_atoms_over_3.6_angstrom_from_the_semiconductors": 17, "structure_from_the_learned_potential": {"lattice_angstrom": [[4.615, 2.664, 0.0], [-4.615, 7.993, 0.0], [0.871, 1.37, 37.355]], "species": ["Rh", "Pb", "Pb", "Pb", "Pb", "Rh", "Rh", "Rh", "Si", "Si", "Si", "Si", "Si", "Si", "C", "C", "C", "C", "C", "C", "Si", "Si", "Si", "Si", "Si", "Si", "C", "C", "C", "C", "C", "C", "Si", "Si", "Si", "Si", "Si", "Si", "C", "C", "C", "C", "C", "C", "Si", "Si", "Si", "Si", "Si", "Si", "C", "C", "C", "C", "C", "C", "Si", "Si", "Si", "Si", "Si", "Si", "C", "C", "C", "C", "C", "C", "Si", "Si", "Si", "Si", "Si", "Si", "C", "C", "C", "C", "C", "C", "Si", "Si", "Si", "Si", "Si", "Si", "C", "C", "C", "C", "C", "C", "Si", "Si", "Si", "Si", "Si", "Si", "C", "C", "C", "C", "C", "C", "Si", "Si", "Si", "Si", "Si", "Si", "C", "C", "C", "C", "C", "C", "Si", "Si", "Si", "Si", "Si", "Si", "Rh", "Rh", "Rh", "Pb", "Pb", "Pb", "Pb", "Rh", "Rh", "Pb", "Pb", "Pb", "Pb", "Rh", "Rh", "Pb", "Pb", "Pb", "Pb", "Rh"], "cartesian_positions_angstrom": [[2.461, 3.767, -14.556], [-2.875, 6.265, -14.207], [0.461, 1.929, -13.604], [0.607, 5.335, -13.292], [-1.085, 8.985, -13.169], [-1.56, 3.672, -12.939], [-1.494, 6.421, -11.958], [3.055, 3.613, -11.935], [-1.554, 4.372, -10.563], [-3.051, 7.106, -10.364], [3.07, 1.799, -10.358], [-0.013, 1.777, -10.353], [1.537, 4.444, -10.34], [-0.018, 7.112, -10.309], [-0.006, 3.552, -9.806], [1.535, 0.895, -9.797], [1.527, 6.224, -9.792], [0.004, 8.901, -9.792], [-1.543, 6.168, -9.727], [3.075, 3.559, -9.684], [-0.004, 3.558, -7.886], [1.541, 6.222, -7.88], [-3.077, 8.884, -7.871], [0.003, 8.887, -7.868], [-1.536, 6.202, -7.865], [3.075, 3.56, -7.818], [-1.537, 7.991, -7.267], [0.007, 5.326, -7.257], [1.535, 7.992, -7.255], [1.53, 2.665, -7.253], [-1.538, 2.677, -7.251], [-4.61, 7.995, -7.249], [-3.077, 5.329, -5.35], [-1.538, 7.993, -5.355], [-1.537, 2.672, -5.346], [0.004, 5.329, -5.352], [0.004, -0.002, -5.344], [1.535, 2.664, -5.347], [-0.001, 8.88, -4.725], [1.541, 0.888, -4.724], [1.538, 6.219, -4.723], [-1.537, 6.217, -4.726], [3.077, 3.554, -4.727], [0.001, 3.554, -4.722], [0.0, 8.882, -2.831], [1.538, 0.888, -2.831], [1.538, 6.217, -2.831], [-1.538, 6.217, -2.831], [3.077, 3.553, -2.831], [0.0, 3.553, -2.831], [-1.538, 9.77, -2.204], [0.0, 1.776, -2.204], [0.0, 7.105, -2.204], [-3.077, 7.105, -2.204], [1.538, 4.441, -2.204], [-1.538, 4.441, -2.204], [-1.538, 9.77, -0.317], [0.0, 1.776, -0.317], [0.0, 7.105, -0.317], [-3.077, 7.105, -0.317], [1.538, 4.441, -0.317], [-1.538, 4.441, -0.317], [-3.077, 5.329, 0.307], [-1.538, 7.993, 0.307], [-1.538, 2.664, 0.307], [0.0, 5.329, 0.307], [0.0, 0.0, 0.307], [1.538, 2.664, 0.307], [-3.077, 5.329, 2.2], [-1.538, 7.993, 2.2], [-1.538, 2.664, 2.2], [0.0, 5.329, 2.2], [0.0, 0.0, 2.2], [1.538, 2.664, 2.2], [-1.538, 9.77, 2.831], [0.0, 1.776, 2.831], [0.0, 7.105, 2.831], [-3.077, 7.105, 2.831], [1.538, 4.441, 2.831], [-1.538, 4.441, 2.831], [-1.538, 9.765, 4.718], [0.002, 1.774, 4.718], [-0.002, 7.103, 4.719], [-3.078, 7.101, 4.722], [1.541, 4.441, 4.715], [-1.539, 4.441, 4.719], [-0.003, 8.877, 5.353], [1.539, 0.883, 5.352], [1.536, 6.218, 5.346], [-1.539, 6.215, 5.356], [3.078, 3.548, 5.341], [0.004, 3.554, 5.34], [0.004, 3.554, 7.223], [3.078, 3.545, 7.223], [1.535, 6.218, 7.231], [-3.076, 8.875, 7.241], [-0.005, 8.875, 7.242], [-1.538, 6.213, 7.248], [-1.535, 2.663, 7.822], [1.537, 2.662, 7.858], [-0.002, 10.65, 7.864], [-3.081, 5.329, 7.872], [0.003, 5.324, 7.878], [-1.541, 7.988, 7.889], [-1.532, 2.664, 9.694], [1.539, 2.664, 9.754], [4.607, 2.663, 9.756], [-3.073, 5.325, 9.768], [0.015, 5.322, 9.785], [-1.548, 7.985, 9.797], [3.07, 3.57, 10.345], [1.571, 6.207, 10.363], [-0.004, 3.535, 10.384], [1.521, 0.892, 10.396], [-0.007, 8.878, 10.417], [-1.532, 6.202, 10.413], [3.187, 3.801, 12.21], [1.908, 6.262, 12.222], [-0.228, 3.273, 12.26], [1.337, 1.021, 12.277], [-0.04, 8.892, 12.304], [-1.514, 6.021, 12.302], [2.984, 1.978, 13.589], [0.193, 6.966, 13.603], [-3.028, 7.144, 13.637], [0.604, 4.286, 14.74], [3.932, 3.706, 15.594], [-1.212, 8.128, 15.681], [-2.428, 4.536, 15.824], [1.694, 2.222, 16.349], [1.956, 4.823, 17.626], [-3.381, 7.313, 17.854], [-0.181, 6.557, 18.24], [-0.174, 3.102, 18.24], [2.959, 2.134, 18.828], [-2.29, 4.87, 18.875], [-1.994, 7.528, 20.343], [1.94, 4.952, 20.436], [0.495, 1.341, 20.948], [0.546, 8.423, 21.052], [-0.911, 4.965, 21.437], [2.988, 2.315, 21.7]]}, "structure_relaxed_in_r2scan": {"lattice_angstrom": [[4.615, 2.664, 0.0], [-4.615, 7.993, 0.0], [0.926, 1.358, 37.373]], "species": ["Rh", "Pb", "Pb", "Pb", "Pb", "Rh", "Rh", "Rh", "Si", "Si", "Si", "Si", "Si", "Si", "C", "C", "C", "C", "C", "C", "Si", "Si", "Si", "Si", "Si", "Si", "C", "C", "C", "C", "C", "C", "Si", "Si", "Si", "Si", "Si", "Si", "C", "C", "C", "C", "C", "C", "Si", "Si", "Si", "Si", "Si", "Si", "C", "C", "C", "C", "C", "C", "Si", "Si", "Si", "Si", "Si", "Si", "C", "C", "C", "C", "C", "C", "Si", "Si", "Si", "Si", "Si", "Si", "C", "C", "C", "C", "C", "C", "Si", "Si", "Si", "Si", "Si", "Si", "C", "C", "C", "C", "C", "C", "Si", "Si", "Si", "Si", "Si", "Si", "C", "C", "C", "C", "C", "C", "Si", "Si", "Si", "Si", "Si", "Si", "C", "C", "C", "C", "C", "C", "Si", "Si", "Si", "Si", "Si", "Si", "Rh", "Rh", "Rh", "Pb", "Pb", "Pb", "Pb", "Rh", "Rh", "Pb", "Pb", "Pb", "Pb", "Rh", "Rh", "Pb", "Pb", "Pb", "Pb", "Rh"], "cartesian_positions_angstrom": [[2.452, 3.837, -14.584], [-2.906, 6.311, -14.219], [0.458, 1.959, -13.563], [0.578, 5.349, -13.339], [-1.116, 8.969, -13.15], [-1.588, 3.674, -12.901], [-1.505, 6.424, -11.962], [3.076, 3.578, -11.906], [-1.554, 4.357, -10.556], [-3.054, 7.108, -10.37], [3.075, 1.787, -10.354], [0.004, 1.772, -10.365], [1.522, 4.444, -10.37], [-0.009, 7.108, -10.325], [-0.007, 3.544, -9.791], [1.541, 0.888, -9.772], [1.527, 6.217, -9.778], [0.008, 8.894, -9.778], [-1.539, 6.156, -9.738], [3.073, 3.56, -9.698], [-0.004, 3.556, -7.886], [1.539, 6.221, -7.879], [-3.076, 8.883, -7.867], [0.006, 8.886, -7.867], [-1.534, 6.198, -7.876], [3.074, 3.559, -7.84], [-1.536, 7.987, -7.26], [0.006, 5.326, -7.25], [1.538, 7.993, -7.247], [1.534, 2.665, -7.246], [-1.538, 2.672, -7.246], [-4.614, 7.996, -7.243], [-3.076, 5.328, -5.351], [-1.536, 7.991, -5.356], [-1.538, 2.669, -5.349], [0.003, 5.327, -5.353], [0.002, -0.001, -5.346], [1.536, 2.664, -5.349], [0.0, 8.88, -4.722], [1.541, 0.887, -4.722], [1.538, 6.217, -4.721], [-1.537, 6.216, -4.724], [3.077, 3.554, -4.723], [0.001, 3.553, -4.72], [0.0, 8.882, -2.831], [1.538, 0.888, -2.831], [1.538, 6.217, -2.831], [-1.538, 6.217, -2.831], [3.077, 3.553, -2.831], [0.0, 3.553, -2.831], [-1.538, 9.77, -2.204], [0.0, 1.776, -2.204], [0.0, 7.105, -2.204], [-3.077, 7.105, -2.204], [1.538, 4.441, -2.204], [-1.538, 4.441, -2.204], [-1.538, 9.77, -0.317], [0.0, 1.776, -0.317], [0.0, 7.105, -0.317], [-3.077, 7.105, -0.317], [1.538, 4.441, -0.317], [-1.538, 4.441, -0.317], [-3.077, 5.329, 0.307], [-1.538, 7.993, 0.307], [-1.538, 2.664, 0.307], [0.0, 5.329, 0.307], [0.0, 0.0, 0.307], [1.538, 2.664, 0.307], [-3.077, 5.329, 2.2], [-1.538, 7.993, 2.2], [-1.538, 2.664, 2.2], [0.0, 5.329, 2.2], [0.0, 0.0, 2.2], [1.538, 2.664, 2.2], [-1.538, 9.77, 2.831], [0.0, 1.776, 2.831], [0.0, 7.105, 2.831], [-3.077, 7.105, 2.831], [1.538, 4.441, 2.831], [-1.538, 4.441, 2.831], [-1.54, 9.766, 4.719], [0.001, 1.775, 4.719], [-0.004, 7.105, 4.72], [-3.079, 7.103, 4.724], [1.539, 4.442, 4.716], [-1.539, 4.442, 4.72], [-0.005, 8.879, 5.35], [1.538, 0.886, 5.352], [1.534, 6.219, 5.343], [-1.54, 6.217, 5.354], [3.076, 3.549, 5.34], [0.003, 3.555, 5.338], [0.004, 3.556, 7.221], [3.075, 3.547, 7.224], [1.531, 6.221, 7.23], [-3.078, 8.878, 7.244], [-0.008, 8.877, 7.241], [-1.541, 6.218, 7.249], [-1.536, 2.667, 7.813], [1.535, 2.665, 7.859], [-0.004, 10.651, 7.861], [-3.085, 5.333, 7.866], [-0.001, 5.325, 7.871], [-1.543, 7.991, 7.889], [-1.536, 2.667, 9.68], [1.533, 2.668, 9.756], [4.601, 2.662, 9.753], [-3.085, 5.329, 9.763], [0.008, 5.324, 9.776], [-1.548, 7.99, 9.802], [3.066, 3.578, 10.337], [1.565, 6.209, 10.343], [-0.011, 3.538, 10.38], [1.514, 0.896, 10.392], [-0.01, 8.883, 10.428], [-1.54, 6.2, 10.405], [3.182, 3.794, 12.206], [1.876, 6.25, 12.206], [-0.284, 3.297, 12.256], [1.372, 0.985, 12.271], [-0.037, 8.901, 12.333], [-1.514, 6.051, 12.293], [2.947, 1.998, 13.591], [0.188, 6.934, 13.582], [-3.005, 7.149, 13.648], [0.604, 4.277, 14.761], [3.938, 3.675, 15.641], [-1.218, 8.138, 15.705], [-2.482, 4.567, 15.808], [1.686, 2.249, 16.335], [1.963, 4.866, 17.638], [-3.366, 7.301, 17.896], [-0.146, 6.584, 18.265], [-0.148, 3.108, 18.208], [2.911, 2.134, 18.862], [-2.229, 4.856, 18.797], [-1.892, 7.468, 20.35], [1.992, 4.977, 20.443], [0.536, 1.275, 21.01], [0.595, 8.433, 21.055], [-0.875, 4.963, 21.429], [2.993, 2.305, 21.803]]}}], "notes_on_the_results": {"notes": ["the search could add or remove atoms at the chemical potentials given, as if from a reservoir, and the interface energy includes what that gained; had the two crystals been their only source, with pure elements left over, the same cells would give 1.53 J/m², or less if those elements reacted in turn"]}, "run_times": ["structure search with the learned potential PET-MAD, 4 runs (138 to 176 atoms): 506 to 643 s each on 16 vCPUs (AMD EPYC).", "r²SCAN relaxation in our DFT code, 3 runs (138 to 176 atoms): 226 to 551 s each on 16 vCPUs (Intel Xeon).", "r²SCAN single point in our DFT code (138 atoms): 726 s on 16 vCPUs (Intel Xeon).", "r²SCAN single point in our DFT code, 2 runs (142 to 176 atoms): 275 to 366 s each on 16 vCPUs (Intel Xeon)."]}